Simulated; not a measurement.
{"formula": "Na2YbCdSb2", "space_group": "Pmc2_1", "property": "effective masses", "method": {"name": "r²SCAN+rVV10 without spin–orbit coupling or phonons, as the bare bands' conductivity masses, averaged over each edge's carriers at 300 K", "program": "The DFT code and BoltzTraP2 26.3.1", "known_error": "Our tests don't cover masses that fail their checks, or that are from a gap under 0.1 eV."}, "notes": ["Values are capped at 50 mₑ. A heavier mass is only rough, and the interpolation's noise can make it far too light.", "The remaining notes are on the crystal's structure and ground state.", "r²SCAN binds trivalent Yb too weakly, by about 0.6 eV for each Yb atom beyond its usual error, and divalent YbCl₂ by 0.4, in our tests against measurement.", "r²SCAN puts ytterbium's filled 4f states too high, so the real gap may be much wider than r²SCAN's."], "caution": "Some of these results are doubtful; see the notes after them.", "structure": {"cell": {"a": 4.616, "b": 9.124, "c": 7.695}, "sites": [["Na", "2a", 0, 0.1696, 0], ["Na", "2b", 0.5, 0.0773, 0.316], ["Yb", "2a", 0, 0.4441, 0.3753], ["Cd", "2b", 0.5, 0.313, 0.7116], ["Sb", "2a", 0, 0.1573, 0.5961], ["Sb", "2b", 0.5, 0.3811, 0.0911]], "relaxed_in": "r²SCAN+rVV10", "starting_structure": "a calculated one from the Materials Project"}, "values": {"electron_mass_mₑ": null, "hole_mass_mₑ": null}, "ground_state": {"method": "r²SCAN+rVV10", "program": "dft", "energy_above_hull_meV_per_atom": 0, "magnetic_order": "none"}, "notes_on_the_results": {"notes": ["Carrier masses, by BoltzTraP2 on the DFT code's bands in r²SCAN+rVV10 without spin–orbit coupling, whose gap is 0.09 eV. They are averaged over the carriers in all of a band edge's valleys at 300 K, with one relaxation time. Below, k is in the reciprocal axes of the conventional cell. The figures in these notes are only a guide, and aren't given as values.", "Electrons, whose edge lies at the zone-boundary point k = (0.5, 0.5, 0): 0.50 mₑ along b, 0.59 along a and 1.11 along c, with a harmonic mean of 0.65. Their density-of-states mass, with all bands and valleys, is 0.92 mₑ. At the edge's own wavevector, the next band lies 0.67 eV higher. Among the states within 0.1 eV of the edge, that vertical distance falls to about 0.22 eV.", "Holes, whose edge lies at Γ: 1.72 mₑ along a, 7.76 along c and 230 along b, with a harmonic mean of 4.20. Their density-of-states mass, with all bands and valleys, is 5.27 mₑ. At the edge's own wavevector, the next band lies 0.07 eV lower. Among the states within 0.1 eV of the edge, that vertical distance falls to about 0.02 eV.", "With a gap under 0.1 eV the masses are unsure, since a slight error in the levels could close it, or change a light mass greatly.", "r²SCAN+rVV10 puts ytterbium's filled 4f states too high, so the holes here may be theirs where a real crystal's aren't."]}, "run_times": {"this_property": ["r²SCAN+rVV10 single point with band energies, 6 runs (12 atoms, 144 k-points): from 43 s (bands at 40 k-points) to 99 s (bands at 170 k-points) on 16 vCPUs (AMD EPYC), summing to 7.7 min.", "r²SCAN+rVV10 single point with band energies (12 atoms, 144 k-points, bands at 1 k-point): 85 s on 4 vCPUs (AMD EPYC).", "BoltzTraP2, band interpolation and Boltzmann transport (12 atoms, 16 bands, 661 irreducible k-points): 19 s on 4 vCPUs (AMD EPYC).", "Together these used 2.2 vCPU-hours."]}}